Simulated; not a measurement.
{"formula": "ScZn5", "space_group": "P6/mmm", "property": "orbital make-up of the electronic states", "method": {"name": "r²SCAN, with Löwdin's projections of the states", "program": "our DFT code", "known_error": "In our tests on 61 crystals, our DFT code and VASP agreed within 0.05 eV on a centre and 1 point on a share nine times in ten, but another choice of orbitals often changes a share by 10 to 60% of itself, and typically moves a centre by 0.1 eV, or by 0.3 for an early metal's d and 0.7 for a metal's p."}, "notes": ["Our DFT code projects the states on free atoms' orbitals, made orthogonal by Löwdin's method, and our own script averages over energy, so counts and shares are approximate.", "A shell's centre is the mean energy of the middle 80% of its filled states, over all its element's atoms, and its marks are the means around their 10% and 90% points. Its count includes its share of the bonds, so a formally empty shell has one too.", "In our tests against measurement (in arXiv:1505.05245 and arXiv:2007.11150), r²SCAN put the d states of Zn and Cd 1.6 to 3.2 eV too high.", "Energies are from the Fermi level, and states are counted down to −17 eV. A shell may have gaps between its marks, so its centre is a mean and needn't be a level. Weight in a distant band can pull a mark far out, and the centre too.", "Densities of states are of both spins, and are converged to about 5%, except beside narrow peaks and in dips. Those at the Fermi level are averaged over about 0.1 eV, so beside a steep edge they take in its tail.", "The d shell of Sc is wide enough to take in part of the neighbours' states, so its weight in the filled states and at the Fermi level can be too high."], "caution": "Some of these results are doubtful; see the notes after them.", "values": {"filled_shells": {"Sc 3d": {"electrons_per_atom": 2.3, "centre_eV": -1.64, "lower_mark_eV": -5.9, "upper_mark_eV": -0.2}, "Zn 3d": {"electrons_per_atom": 10.0, "centre_eV": -7.86, "lower_mark_eV": -8.6, "upper_mark_eV": -7.2}}, "states_at_the_fermi_level_per_eV_per_atom": 0.34, "mean_states_per_eV_per_atom_in_ranges_from_the_fermi_level": {"−1.5 to 0 eV": 0.37, "−0.3 to 0 eV": 0.33, "0 to 0.3 eV": 0.33, "0 to 1.5 eV": 0.4}, "shares_at_the_fermi_level_percent": {"Sc 3d": 52, "Zn 3d": 2, "the rest": 46}, "states_at_the_fermi_level_per_eV_per_atom_of_its_element": {"Sc 3d": 1.07, "Zn 3d": 0.008}}, "structure": {"cell": {"a": 5.127, "c": 4.113}, "sites": [["Sc", "1a", 0, 0, 0], ["Zn", "2c", "1/3", "2/3", 0], ["Zn", "3g", 0.5, 0, 0.5]], "relaxed_in": "r²SCAN", "starting_structure": "a calculated one from the Open Quantum Materials Database"}, "ground_state": {"method": "r²SCAN", "program": "our DFT code", "energy_above_hull_meV_per_atom": 24, "magnetic_order": "none"}, "notes_on_the_results": {"notes": ["Within 1.5 eV of the Fermi level the density of states, per eV and atom and averaged over about 0.1 eV, is highest (0.62) at the upper end of that range. Within 1.5 eV of the Fermi level it is lowest (0.30) at +0.35 eV.", "The rest of the states lies in shells that aren't named, such as most elements' outer s, or in no orbital, as between the atoms. At the Fermi level it is so large that the named shells are a poor description. Most metals' empty p shells aren't projected on, so their neighbours' counts and shares take in part of that weight.", "The remaining notes are on the crystal's structure and ground state.", "The crystal's relaxation began in space group P-62m with 6 atoms in the primitive cell, and ended within 0.03 Å of the higher symmetry of space group P6/mmm.", "Another structure of this formula, one built by analogy with a form of LuZn₅, in space group P6_3/mmc, lies 6 meV per atom below the crystal."]}, "run_times": {"this_property": ["Our DFT code, r²SCAN single point with density of states (6 atoms, 576 k-points, 3,600-point k-mesh for the density of states): 45 s on 4 vCPUs (Intel Xeon)."]}}